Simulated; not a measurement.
{"formula": "Ag5ScF8", "space_group": "C2", "property": "dielectric response", "method": {"name": "r²SCAN perturbation theory, at 0 K", "program": "dft"}, "notes": ["In our tests on crystals that have gaps under 1.5 eV and no Pb or Bi, the electronic permittivity was up to 40% off.", "The indices and the reflectance, at normal incidence, hold well below the gap and above the vibrations, and the polarisability is by Clausius and Mossotti's relation. A single permittivity is a mean over directions, and the single index and the reflectance follow from the mean electronic permittivity. The principal indices are listed lowest first, and the birefringence is their spread.", "Tensors have x along a and y in the plane of a and b, and a Born tensor is that of the atom at its site's listed position, with a row for each direction of the field. An element's sites are numbered in the structure's order.", "The listed frequencies are harmonic, at Γ and transverse, with each degenerate set given once. Stability away from Γ wasn't calculated.", "The remaining notes are on the crystal's structure and ground state.", "r²SCAN puts Cu's and Ag's filled d levels too high, so such a compound's gap is typically 1 to 2 eV too narrow, and can close."], "caution": "Some of these results are doubtful; see the notes after them.", "values": {"static_permittivity": null, "electronic_permittivity": 3.18, "ionic_permittivity": null, "refractive_index": 1.78, "principal_refractive_indices": [1.758, 1.767, 1.826], "birefringence": 0.067, "reflectance_below_the_gap": 0.079, "electronic_polarisability_Å3_per_formula_unit": 20.6, "static_permittivity_tensor": null, "electronic_permittivity_tensor": [[3.33, 0, 0], [0, 3.09, 0], [0, 0, 3.12]], "born_charges_e": [{"site": "Ag1", "mean": 1.39, "tensor": [[1.37, 0, -0.05], [0, 1.38, 0], [-0.12, 0, 1.43]]}, {"site": "Ag2", "mean": 1.37, "tensor": [[1.25, 0.05, 0], [0.04, 1.48, 0.03], [0, 0.03, 1.38]]}, {"site": "Ag3", "mean": 1.34, "tensor": [[0.97, 0.02, 0.02], [0.06, 1.57, 0.01], [0.03, 0.01, 1.49]]}, {"site": "Sc", "mean": 3.83, "tensor": [[3.98, 0, -0.05], [0, 3.75, 0], [0.1, 0, 3.77]]}, {"site": "F1", "mean": -1.35, "tensor": [[-1.3, -0.07, 0.26], [-0.12, -1.17, -0.01], [0.25, -0.07, -1.57]]}, {"site": "F2", "mean": -1.29, "tensor": [[-1.13, 0.12, 0.07], [0, -1.35, 0.06], [0.07, 0.07, -1.37]]}, {"site": "F3", "mean": -1.37, "tensor": [[-1.25, 0.21, -0.16], [0.29, -1.57, 0.26], [-0.17, 0.28, -1.27]]}, {"site": "F4", "mean": -1.33, "tensor": [[-1.21, -0.16, -0.14], [-0.31, -1.52, -0.3], [-0.16, -0.28, -1.25]]}], "infrared_active_frequencies_cm-1": [13, 33, 41, 48, 49, 51, 55, 68, 79, 80, 107, 109, 115, 119, 130, 140, 145, 150, 161, 173, 185, 190, 194, 201, 209, 220, 224, 232, 257, 273, 274, 299, 300, 364, 374, 417, 434, 445, 484], "permittivity_that_each_adds": null, "other_optical_frequencies_cm-1": [], "highest_polar_longitudinal_frequency_cm-1": 508}, "structure": {"cell": {"a": 9.285, "b": 7.385, "c": 7.308, "beta": 125.32}, "sites": [["Ag", "2a", 0, 0, 0], ["Ag", "4c", 0.1649, 0.2396, 0.5366], ["Ag", "4c", 0.1527, 0.4824, 0.9844], ["Sc", "2b", 0, 0.7411, 0.5], ["F", "4c", 0.0013, 0.7457, 0.2223], ["F", "4c", 0.0999, 0.1983, 0.8356], ["F", "4c", 0.1863, 0.5468, 0.6514], ["F", "4c", 0.1976, 0.9225, 0.6272]], "relaxed_in": "r²SCAN", "starting_structure": "a calculated one from the Alexandria database"}, "ground_state": {"method": "r²SCAN", "program": "dft", "energy_above_hull_meV_per_atom": 29, "magnetic_order": "none"}, "notes_on_the_results": {"notes": ["The least direct gap is only 1.40 eV in r²SCAN, whose gaps are usually too narrow, so the electronic permittivity and the figures that grow with it may be too large. In our tests r²SCAN's ε∞ was 7% above measurement in GaAs, but 29% in Cu₂O, whose band edge has d states.", "The static permittivity is too unsure to count as a result. A polar vibration, at 13 cm⁻¹, is too near zero to tell whether the crystal would distort, since for such a vibration a real frequency under 20 cm⁻¹ can't be told from an imaginary one. As calculated, the static permittivity would be 7.70 along b, and from 9.16 to 15.8 in the plane of a and c, with a mean of 10.9. The polar vibrations' mean frequency, weighted by what each adds and taken over inverse squares, is only roughly 29 cm⁻¹.", "The lowest optical vibration's kinetic energy is 71% Ag and 26% F, and the highest one's 100% F.", "The remaining notes are on the crystal's structure and ground state.", "Another structure of this formula, one built by analogy with a form of TlAg₅F₈, in space group I-4, lies 13 meV per atom below the crystal."], "on_the_method": {"known_error": "In our tests against measurements, in r²SCAN, electronic permittivities under 5, in transition metals' compounds, were typically 10% off (4 crystals)."}}, "run_times": {"this_property": ["r²SCAN DFPT Γ-point phonons, permittivity and Born charges with their ground state (14 atoms, 120 k-points, further k-points of its own for the field's response): 1.7 min on 16 vCPUs (AMD EPYC)."]}}